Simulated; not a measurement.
{"series": "dissociative adsorption, as the site changes (reaction: H₂O(g) → OH* + H*; crystal: InP; face: (110); cover of the other sites: none)", "what_changes": "the site", "about": "These values are gathered from the members' own records, and the series may have further members that aren't given here. A pair of members is compared in the methods that have both. The methods disagree on it if two put it in opposite orders, each by more than any stated margin, and it's otherwise too close to tell if one is within that margin. Signs are counted likewise. A percentage is null where the mean size is within the margin. Agreement between methods doesn't show that they're right.", "quantities": [{"quantity": "the barrier from the lowest earlier minimum on the surface to the saddle, in eV", "methods_and_checks": ["Plane-wave PAW DFT on slabs in VASP 6.6.1, with no zero-point terms. A learned potential proposed the structures, r²SCAN+rVV10 converged them, and any other method is a single point on those. This sort of step missed our check against measurements. Against 3 measured activation energies of hydrides' and HCl's sticking on Si(001) and Ge(001), with zero-point terms added and the lowest of our mechanisms for each, r²SCAN+rVV10 was off by 0.33 eV on average (98% of their mean size), and too low in each. On the same structures the error was 0.26 eV (77%) in HSE06-D3(BJ), 0.21 eV (62%) in rev-vdW-DF2, 0.19 eV (57%) in RPBE. An apparent activation energy of sticking is only a rough measure of the saddle's energy from the gas. These checks, and any counts of repeated searches, are from calculations in our DFT code, another code. On our DFT code's structures for 81 cases, VASP's barriers and energies differed from that code's by a mean 0.016 eV in r²SCAN+rVV10 (1.4% of their mean size), by 0.009 eV or less in HSE06-D3(BJ) and RPBE (under 1%), and by 0.031 eV in rev-vdW-DF2 (3%). In the 38 quickest of 64 cases that were repeated whole, r²SCAN+rVV10's values differed by a median 0.013 eV (1%). But three of those searches ended with another path or site, and had values up to fourfold, or 1.5 eV, apart. RPBE has no dispersion term, so can put a state that dispersion binds, as it does a large adsorbed molecule, far too high. The methods' agreement is therefore also counted without it."], "members": [{"member": "at two bonded surface atoms (bare In and bare P)", "r²SCAN+rVV10": 1.42, "HSE06-D3(BJ)": 1.61, "rev-vdW-DF2": 1.27, "RPBE": 1.39}, {"member": "at two top atoms that face each other across a trough (bare In and bare P)", "r²SCAN+rVV10": 0.88, "HSE06-D3(BJ)": 0.98, "rev-vdW-DF2": 0.8, "RPBE": 0.84}], "agreement": {"margin": 0.03, "all methods but RPBE": {"on_each_member's_sign": {"agree": 2, "disagree": 0}, "on_each_pair's_order": {"agree": 1, "disagree": 0}}, "all methods": {"on_each_member's_sign": {"agree": 2, "disagree": 0}, "on_each_pair's_order": {"agree": 1, "disagree": 0}}, "HSE06-D3(BJ) against r²SCAN+rVV10": {"on_each_member's_sign": {"agree": 2, "disagree": 0}, "on_each_pair's_order": {"agree": 1, "disagree": 0}, "mean_difference": 0.145, "mean_absolute_difference_as_percent_of_the_mean_size": 12.6, "mean_absolute_difference_in_changes_between_members_as_percent_of_their_mean_size": 16.7}, "rev-vdW-DF2 against r²SCAN+rVV10": {"on_each_member's_sign": {"agree": 2, "disagree": 0}, "on_each_pair's_order": {"agree": 1, "disagree": 0}, "mean_difference": -0.115, "mean_absolute_difference_as_percent_of_the_mean_size": 10.0, "mean_absolute_difference_in_changes_between_members_as_percent_of_their_mean_size": 13.0}, "RPBE against r²SCAN+rVV10": {"on_each_member's_sign": {"agree": 2, "disagree": 0}, "on_each_pair's_order": {"agree": 1, "disagree": 0}, "mean_difference": -0.035, "mean_absolute_difference_as_percent_of_the_mean_size": 3.0, "mean_absolute_difference_in_changes_between_members_as_percent_of_their_mean_size": 1.9}}}, {"quantity": "the largest rise on the whole way from the reactants to the products, any desorption included, in eV", "methods_and_checks": ["Plane-wave PAW DFT on slabs in VASP 6.6.1, with no zero-point terms. A learned potential proposed the structures, r²SCAN+rVV10 converged them, and any other method is a single point on those. This sort of step missed our check against measurements. Against 3 measured activation energies of hydrides' and HCl's sticking on Si(001) and Ge(001), with zero-point terms added and the lowest of our mechanisms for each, r²SCAN+rVV10 was off by 0.33 eV on average (98% of their mean size), and too low in each. On the same structures the error was 0.26 eV (77%) in HSE06-D3(BJ), 0.21 eV (62%) in rev-vdW-DF2, 0.19 eV (57%) in RPBE. An apparent activation energy of sticking is only a rough measure of the saddle's energy from the gas. These checks, and any counts of repeated searches, are from calculations in our DFT code, another code. On our DFT code's structures for 81 cases, VASP's barriers and energies differed from that code's by a mean 0.016 eV in r²SCAN+rVV10 (1.4% of their mean size), by 0.009 eV or less in HSE06-D3(BJ) and RPBE (under 1%), and by 0.031 eV in rev-vdW-DF2 (3%). In the 38 quickest of 64 cases that were repeated whole, r²SCAN+rVV10's values differed by a median 0.013 eV (1%). But three of those searches ended with another path or site, and had values up to fourfold, or 1.5 eV, apart. RPBE has no dispersion term, so can put a state that dispersion binds, as it does a large adsorbed molecule, far too high. The methods' agreement is therefore also counted without it."], "members": [{"member": "at two bonded surface atoms (bare In and bare P)", "r²SCAN+rVV10": 1.42, "HSE06-D3(BJ)": 1.61, "rev-vdW-DF2": 1.27, "RPBE": 1.39}, {"member": "at two top atoms that face each other across a trough (bare In and bare P)", "r²SCAN+rVV10": 0.88, "HSE06-D3(BJ)": 0.98, "rev-vdW-DF2": 0.8, "RPBE": 0.84}], "agreement": {"margin": 0.03, "all methods but RPBE": {"on_each_member's_sign": {"agree": 2, "disagree": 0}, "on_each_pair's_order": {"agree": 1, "disagree": 0}}, "all methods": {"on_each_member's_sign": {"agree": 2, "disagree": 0}, "on_each_pair's_order": {"agree": 1, "disagree": 0}}, "HSE06-D3(BJ) against r²SCAN+rVV10": {"on_each_member's_sign": {"agree": 2, "disagree": 0}, "on_each_pair's_order": {"agree": 1, "disagree": 0}, "mean_difference": 0.145, "mean_absolute_difference_as_percent_of_the_mean_size": 12.6, "mean_absolute_difference_in_changes_between_members_as_percent_of_their_mean_size": 16.7}, "rev-vdW-DF2 against r²SCAN+rVV10": {"on_each_member's_sign": {"agree": 2, "disagree": 0}, "on_each_pair's_order": {"agree": 1, "disagree": 0}, "mean_difference": -0.115, "mean_absolute_difference_as_percent_of_the_mean_size": 10.0, "mean_absolute_difference_in_changes_between_members_as_percent_of_their_mean_size": 13.0}, "RPBE against r²SCAN+rVV10": {"on_each_member's_sign": {"agree": 2, "disagree": 0}, "on_each_pair's_order": {"agree": 1, "disagree": 0}, "mean_difference": -0.035, "mean_absolute_difference_as_percent_of_the_mean_size": 3.0, "mean_absolute_difference_in_changes_between_members_as_percent_of_their_mean_size": 1.9}}}, {"quantity": "the saddle's energy from the gas, in eV", "methods_and_checks": ["Plane-wave PAW DFT on slabs in VASP 6.6.1, with no zero-point terms. A learned potential proposed the structures, r²SCAN+rVV10 converged them, and any other method is a single point on those. This sort of step missed our check against measurements. Against 3 measured activation energies of hydrides' and HCl's sticking on Si(001) and Ge(001), with zero-point terms added and the lowest of our mechanisms for each, r²SCAN+rVV10 was off by 0.33 eV on average (98% of their mean size), and too low in each. On the same structures the error was 0.26 eV (77%) in HSE06-D3(BJ), 0.21 eV (62%) in rev-vdW-DF2, 0.19 eV (57%) in RPBE. An apparent activation energy of sticking is only a rough measure of the saddle's energy from the gas. These checks, and any counts of repeated searches, are from calculations in our DFT code, another code. On our DFT code's structures for 81 cases, VASP's barriers and energies differed from that code's by a mean 0.016 eV in r²SCAN+rVV10 (1.4% of their mean size), by 0.009 eV or less in HSE06-D3(BJ) and RPBE (under 1%), and by 0.031 eV in rev-vdW-DF2 (3%). In the 38 quickest of 64 cases that were repeated whole, r²SCAN+rVV10's values differed by a median 0.013 eV (1%). But three of those searches ended with another path or site, and had values up to fourfold, or 1.5 eV, apart. RPBE has no dispersion term, so can put a state that dispersion binds, as it does a large adsorbed molecule, far too high. The methods' agreement is therefore also counted without it."], "members": [{"member": "at two bonded surface atoms (bare In and bare P)", "r²SCAN+rVV10": 0.43, "HSE06-D3(BJ)": 0.68, "rev-vdW-DF2": 0.42, "RPBE": 0.9}, {"member": "at two top atoms that face each other across a trough (bare In and bare P)", "r²SCAN+rVV10": -0.1, "HSE06-D3(BJ)": 0.05, "rev-vdW-DF2": -0.05, "RPBE": 0.36}], "agreement": {"margin": 0.03, "all methods but RPBE": {"on_each_member's_sign": {"agree": 1, "disagree": 1}, "on_each_pair's_order": {"agree": 1, "disagree": 0}}, "all methods": {"on_each_member's_sign": {"agree": 1, "disagree": 1}, "on_each_pair's_order": {"agree": 1, "disagree": 0}}, "HSE06-D3(BJ) against r²SCAN+rVV10": {"on_each_member's_sign": {"agree": 1, "disagree": 1}, "on_each_pair's_order": {"agree": 1, "disagree": 0}, "mean_difference": 0.2, "mean_absolute_difference_as_percent_of_the_mean_size": 75.5, "mean_absolute_difference_in_changes_between_members_as_percent_of_their_mean_size": 18.9}, "rev-vdW-DF2 against r²SCAN+rVV10": {"on_each_member's_sign": {"agree": 2, "disagree": 0}, "on_each_pair's_order": {"agree": 1, "disagree": 0}, "mean_difference": 0.02, "mean_absolute_difference_as_percent_of_the_mean_size": 11.3, "mean_absolute_difference_in_changes_between_members_as_percent_of_their_mean_size": 11.3}, "RPBE against r²SCAN+rVV10": {"on_each_member's_sign": {"agree": 1, "disagree": 1}, "on_each_pair's_order": {"agree": 1, "disagree": 0}, "mean_difference": 0.465, "mean_absolute_difference_as_percent_of_the_mean_size": 175.5, "mean_absolute_difference_in_changes_between_members_as_percent_of_their_mean_size": 1.9}}}, {"quantity": "the adsorption energy, in eV", "methods_and_checks": ["Plane-wave PAW DFT on slabs in VASP 6.6.1, with no zero-point terms. A learned potential proposed the structures, r²SCAN+rVV10 converged them, and any other method is a single point on those. This sort of step missed our check against measurements. Against 3 measured activation energies of hydrides' and HCl's sticking on Si(001) and Ge(001), with zero-point terms added and the lowest of our mechanisms for each, r²SCAN+rVV10 was off by 0.33 eV on average (98% of their mean size), and too low in each. On the same structures the error was 0.26 eV (77%) in HSE06-D3(BJ), 0.21 eV (62%) in rev-vdW-DF2, 0.19 eV (57%) in RPBE. An apparent activation energy of sticking is only a rough measure of the saddle's energy from the gas. These checks, and any counts of repeated searches, are from calculations in our DFT code, another code. On our DFT code's structures for 81 cases, VASP's barriers and energies differed from that code's by a mean 0.016 eV in r²SCAN+rVV10 (1.4% of their mean size), by 0.009 eV or less in HSE06-D3(BJ) and RPBE (under 1%), and by 0.031 eV in rev-vdW-DF2 (3%). In the 38 quickest of 64 cases that were repeated whole, r²SCAN+rVV10's values differed by a median 0.013 eV (1%). But three of those searches ended with another path or site, and had values up to fourfold, or 1.5 eV, apart. RPBE has no dispersion term, so can put a state that dispersion binds, as it does a large adsorbed molecule, far too high. The methods' agreement is therefore also counted without it."], "members": [{"member": "at two bonded surface atoms (bare In and bare P)", "r²SCAN+rVV10": -0.99, "HSE06-D3(BJ)": -0.92, "rev-vdW-DF2": -0.85, "RPBE": -0.49}, {"member": "at two top atoms that face each other across a trough (bare In and bare P)", "r²SCAN+rVV10": -0.99, "HSE06-D3(BJ)": -0.93, "rev-vdW-DF2": -0.85, "RPBE": -0.48}], "agreement": {"margin": 0.03, "all methods but RPBE": {"on_each_member's_sign": {"agree": 2, "disagree": 0}, "on_each_pair's_order": {"agree": 0, "disagree": 0, "too_close_to_tell": 1}}, "all methods": {"on_each_member's_sign": {"agree": 2, "disagree": 0}, "on_each_pair's_order": {"agree": 0, "disagree": 0, "too_close_to_tell": 1}}, "HSE06-D3(BJ) against r²SCAN+rVV10": {"on_each_member's_sign": {"agree": 2, "disagree": 0}, "on_each_pair's_order": {"agree": 0, "disagree": 0, "too_close_to_tell": 1}, "mean_difference": 0.065, "mean_absolute_difference_as_percent_of_the_mean_size": 6.6, "mean_absolute_difference_in_changes_between_members_as_percent_of_their_mean_size": null}, "rev-vdW-DF2 against r²SCAN+rVV10": {"on_each_member's_sign": {"agree": 2, "disagree": 0}, "on_each_pair's_order": {"agree": 0, "disagree": 0, "too_close_to_tell": 1}, "mean_difference": 0.14, "mean_absolute_difference_as_percent_of_the_mean_size": 14.1, "mean_absolute_difference_in_changes_between_members_as_percent_of_their_mean_size": null}, "RPBE against r²SCAN+rVV10": {"on_each_member's_sign": {"agree": 2, "disagree": 0}, "on_each_pair's_order": {"agree": 0, "disagree": 0, "too_close_to_tell": 1}, "mean_difference": 0.505, "mean_absolute_difference_as_percent_of_the_mean_size": 51.0, "mean_absolute_difference_in_changes_between_members_as_percent_of_their_mean_size": null}}}, {"quantity": "the reaction energy, in eV", "methods_and_checks": ["Plane-wave PAW DFT on slabs in VASP 6.6.1, with no zero-point terms. A learned potential proposed the structures, r²SCAN+rVV10 converged them, and any other method is a single point on those. This sort of step missed our check against measurements. Against 3 measured activation energies of hydrides' and HCl's sticking on Si(001) and Ge(001), with zero-point terms added and the lowest of our mechanisms for each, r²SCAN+rVV10 was off by 0.33 eV on average (98% of their mean size), and too low in each. On the same structures the error was 0.26 eV (77%) in HSE06-D3(BJ), 0.21 eV (62%) in rev-vdW-DF2, 0.19 eV (57%) in RPBE. An apparent activation energy of sticking is only a rough measure of the saddle's energy from the gas. These checks, and any counts of repeated searches, are from calculations in our DFT code, another code. On our DFT code's structures for 81 cases, VASP's barriers and energies differed from that code's by a mean 0.016 eV in r²SCAN+rVV10 (1.4% of their mean size), by 0.009 eV or less in HSE06-D3(BJ) and RPBE (under 1%), and by 0.031 eV in rev-vdW-DF2 (3%). In the 38 quickest of 64 cases that were repeated whole, r²SCAN+rVV10's values differed by a median 0.013 eV (1%). But three of those searches ended with another path or site, and had values up to fourfold, or 1.5 eV, apart. RPBE has no dispersion term, so can put a state that dispersion binds, as it does a large adsorbed molecule, far too high. The methods' agreement is therefore also counted without it."], "members": [{"member": "at two bonded surface atoms (bare In and bare P)", "r²SCAN+rVV10": -0.47, "HSE06-D3(BJ)": -0.39, "rev-vdW-DF2": -0.36, "RPBE": -0.06}, {"member": "at two top atoms that face each other across a trough (bare In and bare P)", "r²SCAN+rVV10": -0.26, "HSE06-D3(BJ)": -0.14, "rev-vdW-DF2": -0.18, "RPBE": 0.17}], "agreement": {"margin": 0.03, "all methods but RPBE": {"on_each_member's_sign": {"agree": 2, "disagree": 0}, "on_each_pair's_order": {"agree": 1, "disagree": 0}}, "all methods": {"on_each_member's_sign": {"agree": 1, "disagree": 1}, "on_each_pair's_order": {"agree": 1, "disagree": 0}}, "HSE06-D3(BJ) against r²SCAN+rVV10": {"on_each_member's_sign": {"agree": 2, "disagree": 0}, "on_each_pair's_order": {"agree": 1, "disagree": 0}, "mean_difference": 0.1, "mean_absolute_difference_as_percent_of_the_mean_size": 27.4, "mean_absolute_difference_in_changes_between_members_as_percent_of_their_mean_size": 19.0}, "rev-vdW-DF2 against r²SCAN+rVV10": {"on_each_member's_sign": {"agree": 2, "disagree": 0}, "on_each_pair's_order": {"agree": 1, "disagree": 0}, "mean_difference": 0.095, "mean_absolute_difference_as_percent_of_the_mean_size": 26.0, "mean_absolute_difference_in_changes_between_members_as_percent_of_their_mean_size": 14.3}, "RPBE against r²SCAN+rVV10": {"on_each_member's_sign": {"agree": 1, "disagree": 1}, "on_each_pair's_order": {"agree": 1, "disagree": 0}, "mean_difference": 0.42, "mean_absolute_difference_as_percent_of_the_mean_size": 115.1, "mean_absolute_difference_in_changes_between_members_as_percent_of_their_mean_size": 9.5}}}]}